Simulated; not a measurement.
{"formula": "TcCl3", "space_group": "C2/m", "property": "magnetic ordering temperature, exchange couplings and magnons", "method": {"name": "r²SCAN+rVV10 fit to collinear orders' energies, with a classical Monte Carlo", "program": "The DFT code and UppASD 6.0.2", "known_error": "On insulators in our tests, it came within a quarter of the measured ordering temperature for 8 of 17, and was mostly too high."}, "notes": ["These values belong to the calculated collinear order, which may well not be the real one, and another order would have others.", "The couplings are from the energies of collinear orders, with the relaxed crystal held. 16 runs were made, in cells of up to 16 atoms. The k-meshes have 54 to 125 points.", "The Curie–Weiss temperature is much rougher than an ordering temperature, and can have the wrong sign where couplings compete.", "A coupling's neighbours are the number of such pairs that an atom of its first site has, on average.", "With the same couplings, quantum spins S would have mean-field and Curie–Weiss temperatures (S + 1)/S times as large as these classical ones.", "The remaining notes are on the crystal's structure and ground state.", "A real form can lie above another if it is made at high pressure or temperature. DFT can also misrank two forms, as r²SCAN puts rutile above anatase, and hcp Co above bcc.", "Without a U, the gap in r²SCAN+rVV10 of a compound with moments on an open d shell can be several times too narrow.", "r²SCAN+rVV10 can choose the wrong magnetic order, or give one to a crystal that really has none."], "caution": "The crystal's structure or ground state is in some doubt; see the notes after the results.", "values": {"neel_temperature_K": null, "mean_field_temperature_K": null, "curie_weiss_temperature_K": 489, "model_keeps_the_order": true, "magnon_bandwidth_meV": null, "mean_spins_with_what_they_induce_μB": {"Tc": 1.0}, "chief_couplings": [{"pair": "Tc–Tc", "distance_Å": 2.7, "neighbours": 1, "J_meV": 123.4}, {"pair": "Tc–Tc", "distance_Å": 3.67, "neighbours": 2, "J_meV": 1.6}, {"pair": "Tc–Tc", "distance_Å": 6.03, "neighbours": 2, "J_meV": -5.5}, {"pair": "Tc–Tc", "distance_Å": 6.6, "neighbours": 2, "J_meV": 5.4}]}, "structure": {"cell": {"a": 6.027, "b": 9.573, "c": 6.208, "beta": 107.9}, "sites": [["Tc", "4g", 0, 0.1408, 0], ["Cl", "4i", 0.249, 0, 0.2695], ["Cl", "8j", 0.2349, 0.3306, 0.2201]], "relaxed_in": "r²SCAN+rVV10", "starting_structure": "a measured one from the Crystallography Open Database"}, "ground_state": {"method": "r²SCAN+rVV10", "program": "dft", "energy_above_hull_meV_per_atom": 18, "magnetic_order": "antiferromagnetic", "kind_of_order_is_decided_in_this_method": false}, "notes_on_the_results": {"notes": ["They are fitted to E = −Σ J e·e over pairs of unit vectors, so a positive J favours parallel spins. There are 7 couplings, out to 6.6 Å, which take in those of longer bonds. Of the couplings, 3 are too small to tell from none, and taken as none. The fit misses the energies by 0.36 meV per spin, where those energies span 140 meV per spin.", "All of one atom's couplings add up to: Tc +126 meV.", "In the model this order is stable against every small turn, so no spiral, canting or other order lies lower.", "In a classical Monte Carlo (UppASD) it is disordered even at a twenty-fifth of the 489 K of mean field, so no ordering temperature or magnons are given. Its couplings of over a twentieth of the strongest join the spins only into small groups.", "The remaining notes are on the crystal's structure and ground state.", "The crystal lies 18 meV per atom above another structure of this formula, a measured one (COD 4103494) in space group R-3m.", "The magnetic order is undecided, since the lowest states are too close to rank with confidence."]}, "run_times": {"this_property": ["r²SCAN+rVV10 single point, 14 runs (16 atoms, spin-polarised): from 8 s (54 k-points) to 21 s (75 k-points) on 16 vCPUs (AMD EPYC), summing to 2.7 min.", "r²SCAN+rVV10 single point, 2 runs (8 atoms, 5×5×5 k-mesh, spin-polarised): 15 to 29 s each on 4 vCPUs (AMD EPYC).", "UppASD, classical Heisenberg Monte Carlo temperature scan with the model's ground state and spin waves (4 spins and 14 couplings per cell, supercells of some thousands of spins): 9 s on 16 vCPUs (Intel Xeon).", "Together these used 49 vCPU-minutes."]}}